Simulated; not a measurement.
{"material": "amorphous Ta₅₅Al₃₀Hf₁₅ oxide", "family": "amorphous high-κ oxides", "design": {"base": "Ta", "second": "Hf", "second_percent": 15, "third": "Al", "third_percent": 30, "fourth": null, "fourth_percent": 0, "nitrogen": 0}, "nominal_atomic_percent": {"Al": 9.6, "Hf": 4.8, "O": 68.0, "Ta": 17.6}, "method": "The learned potential PET-MAD-S 1.6 cooled 6 melts of about 102 atoms (starting temperature 4200 to 4500 K) at 92 to 99 K/ps, with its pressure corrected to DFT's, to 45% of their starting temperature, and then to 300 K in a few ps. r²SCAN+rVV10 then relaxed each glass's atoms and volume at 0 K. Springs kept the hot anions from pairing. So fast a quench leaves more disorder than a real glass has, and the composition may really crystallise or unmix. VASP then calculated the cells in r²SCAN+rVV10 at one k-point, without spin. A cell counts as relaxed if no force is over 0.15 eV/Å. A learned potential proposes how the ions follow a strain or a field, and directions in which it slides are pinned. That can leave one cell's modulus a fifth too high. The moduli are Voigt's averages, an upper bound. Neighbours are counted within 1.32 times the cation's usual distance to its three nearest anions, and their means are over the cations. The mean bond length averages each kind of bond's median. The formation energy is from the elements' crystals and molecules, whose runs had their own cutoff and k-meshes, with no correction. The electrons' responses are plain r²SCAN's. The spectrum is of independent electrons on a finer mesh, with the empty bands raised by HSE06's shift. Tauc's line is fitted where α is 30,000 to 200,000 per cm, and no gap is given where it ends well below the cells' lowest transitions. The index is at 633 nm, from ε∞ in a finite field, with that spectrum's dispersion.", "check_against_measurements": {"summary": "Against measurements on dense films and bulk glasses of oxides and oxynitrides, this method's mean error, and its root-mean-square error in a change, were: density 1% low and 5% (45 cases); Young's modulus 18% low and 21% (29 cases); index 1% high and 3% (34 cases); dielectric constant κ 3% low and 37% (76 cases); Tauc gap 13% low and 23% (31 cases, and 1 with no value). Over amorphous materials of all sorts, they were 1% high and 2% for 50 bond lengths, and 1% high and 13% for 53 coordination numbers. No formation energy or thermal conductivity was compared.", "properties": {"density": {"bar": "met", "least_change_taken_as_resolved": "12%"}, "Young's modulus": {"bar": "missed, with an error in a change of 21% (23% among films), against a bar of 11% and 64% for predicting no change", "least_change_taken_as_resolved": "26%"}, "refractive index": {"bar": "missed, with an error in a change of 4.1% among films, against a bar of 3.5% and 19% for predicting no change", "least_change_taken_as_resolved": "7%"}, "dielectric constant κ": {"bar": "missed, with an error in a change of 37% (45% among films), against a bar of 15% and 90% for predicting no change", "least_change_taken_as_resolved": "57%"}, "Tauc gap": {"bar": "missed, with an error in a change of 23%, against a bar of 9% and 39% for predicting no change", "least_change_taken_as_resolved": "26%"}, "mean bond length": {"bar": "missed, with an error in a change of 2.7% among films, against a bar of 2% and 22% for predicting no change", "least_change_taken_as_resolved": "4%"}, "mean coordination number": {"bar": "missed, with an error in a change of 13% (15% among films), against a bar of 10% and 69% for predicting no change", "least_change_taken_as_resolved": "17%"}}}, "density_g_per_cm3": {"mean": 7.054, "standard_error": 0.136, "cells": 6}, "youngs_modulus_gpa": {"mean": 122.78, "standard_error": 8.219, "cells": 6}, "refractive_index": {"mean": 2.032, "standard_error": 0.012, "cells": 4}, "static_dielectric_constant": {"mean": 15.887, "standard_error": 0.712, "cells": 4}, "tauc_gap_ev": {"mean": 4.775, "standard_error": 0.036, "cells": 4}, "mean_coordination": {"mean": 5.503, "standard_error": 0.065, "cells": 6}, "mean_bond_length_angstrom": {"mean": 1.957, "standard_error": 0.006, "cells": 6}, "formation_energy_ev_per_atom": {"mean": -3.18, "standard_error": 0.007, "cells": 6}, "reuss_lower_bound_on_youngs_modulus_gpa": 114.919, "neighbours": {"Al": {"O": {"number": 4.508, "median_distance_angstrom": 1.804}}, "Hf": {"O": {"number": 6.103, "median_distance_angstrom": 2.093}}, "O": {"Al": {"number": 0.643, "median_distance_angstrom": 1.804}, "Hf": {"number": 0.428, "median_distance_angstrom": 2.093}, "Ta": {"number": 1.522, "median_distance_angstrom": 1.983}}, "Ta": {"O": {"number": 5.888, "median_distance_angstrom": 1.983}}}, "spectrum": {"note": "Near and below the gap it includes the defect states that so fast a quench leaves.", "photon_energy_ev": [3.8, 4.3, 4.8, 5.3, 5.8, 6.3, 6.8, 7.3, 7.8], "epsilon_2": [0.0, 0.0, 0.034, 0.477, 1.632, 3.16, 4.235, 4.576, 4.449]}, "notes_on_the_results": {"remarks": ["HSE06's highest filled and lowest empty levels at Γ, which may be a defect's, lie 4.94, 4.87, 4.91, 4.67 eV apart in the cells. It puts the six levels on each side of the gap 1.09 eV further apart, on average, than r²SCAN does.", "Tauc's line is fitted to the cells' mean r²SCAN spectrum of independent electrons, raised by that much, where α is 30,000 to 200,000 cm⁻¹. α first reaches 10,000 cm⁻¹ at 4.95 eV and 100,000 cm⁻¹ at 5.55 eV.", "The cells' own indices are 2.039, 2.000, 2.029, 2.058, and those cells' mean density is 7.237 g/cm³."]}, "run_times": ["melt and quench on the learned potential PET-MAD-S 1.6 (with VASP's single points, to correct its pressure), 6 runs (97 to 103 atoms): 3,412 to 7,111 s each on 4 vCPUs (AMD EPYC, Intel Xeon).", "r²SCAN+rVV10 relaxation in VASP, 6 runs (97 to 103 atoms): 498 to 3,508 s each on 16 vCPUs (AMD EPYC).", "r²SCAN response to a field in VASP, 4 runs (103 atoms): 1,654 to 2,386 s each on 16 vCPUs (AMD EPYC).", "r²SCAN+rVV10 force constants in VASP, 4 runs (103 atoms): 452 to 761 s each on 16 vCPUs (AMD EPYC, Intel Xeon).", "r²SCAN+rVV10 elastic constants in VASP, 6 runs (97 to 103 atoms): 921 to 2,188 s each on 16 vCPUs (AMD EPYC, Intel Xeon).", "HSE06 levels in VASP, 4 runs (103 atoms): 149 to 255 s each on 16 vCPUs (AMD EPYC, Intel Xeon).", "r²SCAN optical spectrum in VASP, 4 runs (103 atoms): 643 to 1,069 s each on 16 vCPUs (AMD EPYC)."]}